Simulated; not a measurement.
{"formula": "CuPN2", "space_group": "I-42d", "property": "point defect", "of": {"defect": "Cu vacancy"}, "method": {"name": "HSE06 supercell at one k-point, with the atoms held where r²SCAN left them after a search in PBEsol, and corrected for its size", "program": "VASP 6.6.1, with our DFT code for the band gap and the permittivities, and pydefect 0.10.1 for the correction", "known_error": "This sort of defect wasn't checked systematically, but donors' levels deeper than 0.1 eV were 0.3 eV from measured ones on average, and anion vacancies' 0.5 eV; it binds localised holes less deeply than our study in r²SCAN, by up to 2 eV in the widest gaps."}, "notes": ["Charges from +1 to −1 were calculated, in a supercell of 96 atoms whose images lie 9.9 Å apart. There, at one mean-value k-point, away from Γ, VASP relaxed six defect structures with PBEsol, and then, with r²SCAN, the best at each charge that the defect held. A relaxation stops, often at its first step in the second functional, once it is predicted to gain under 4 meV more in the first or 8 meV in the second, and that gain is counted. One that runs out of steps may have up to 50 meV left. The size correction (after Kumagai and Oba) uses a static permittivity of 10.3 to 10.4 by axis.", "The remaining notes are on the crystal's structure and ground state.", "The gap in r²SCAN is typically 20 to 30% too narrow, by our tests."], "caution": "Some of these results are doubtful; see the notes after them.", "structure": {"cell": {"a": 4.461, "c": 7.692}, "sites": [["Cu", "4a", 0, 0, 0], ["P", "4b", 0, 0, 0.5], ["N", "8d", 0.3341, 0.25, 0.125]], "relaxed_in": "r²SCAN", "starting_structure": "a calculated one from the Materials Project"}, "values": {"host_band_gap_eV": 3.29, "stable_charges": [0, -1], "further_charges_may_be_stable": true, "transition_levels": [{"charges": "0/-1", "above_valence_band_eV": 0.43, "below_conduction_band_eV": 2.86}]}, "ground_state": {"method": "r²SCAN", "program": "our DFT code", "energy_above_hull_meV_per_atom": 16, "magnetic_order": "none"}, "notes_on_the_results": {"notes": ["VASP then ran HSE06 on three of the defect's structures and on the perfect cell, with the atoms held. Those are the states that were stable in r²SCAN or might become so, and the hybrid hasn't tested any other charge. The valence-band top is the perfect cell's highest level, moved by r²SCAN's step from its k-point to the true top, and the gap of 3.3 eV is HSE06's by our DFT code.", "As the Fermi level rises through the gap, the defect's charge goes from 0 to −1. (0/−1) lies 0.43 eV above the valence-band top and 2.86 eV below the conduction-band bottom. No positive state was found to be stable in the gap (but no starting structure put a second hole into the first one's distortion).", "Counting from the valence-band top, the study from r²SCAN's energies, in the same gap, has (0/−1) at 0.54 eV. That study's energy at a charge of 0 isn't plain r²SCAN's, whose self-interaction tends to spread a carrier. The trapped hole's energy is taken from its orbital, as calculated in the same structure without that carrier.", "At a charge of −1, its 4 nearest N (at first 2.09 Å away) move about 0.05 Å outwards. At a charge of 0, with one unpaired electron and 60% of the atoms' spin on one Cu, its 4 nearest N (at first 2.09 Å away) move about 0.05 Å outwards.", "With self-interaction taken out, the study in r²SCAN traps a hole 0.54 eV from the valence-band top, at a charge of 0. Methods can differ by half an eV or more on such a carrier, even on one structure.", "HSE06 often makes so wide a gap too narrow, by a few tenths of an eV or, in the widest, by over 2 eV, so levels may lie further from one edge or both than is given, and one just inside the true gap may be missed."]}, "run_times": {"this_property": ["Our DFT code, r²SCAN single point (8 atoms, 5×5×5 k-mesh): 5 s on 4 vCPUs (AMD EPYC).", "Our DFT code, HSE06 single point with band energies (8 atoms, 5×5×5 k-mesh, bands at 2 k-points): 12 s on 16 vCPUs (AMD EPYC).", "Our DFT code, r²SCAN single point with band energies (8 atoms, 245 k-points, bands at 4 k-points): 7 s on 4 vCPUs (AMD EPYC).", "Our DFT code, r²SCAN DFPT Γ-point phonons, permittivity and Born charges with their ground state (8 atoms, 200 k-points, further k-points of its own for the field's response): 14 s on 16 vCPUs (AMD EPYC).", "pydefect, finite-size charge corrections, 9 runs: 2 to 3 s each on 4 vCPUs (AMD EPYC), summing to 22 s.", "Its runs, timed or not, include those on the perfect crystal, and the semilocal search for the defect's structures."]}}